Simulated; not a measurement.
{"formula": "Au6Zn12Ga", "space_group": "R-3", "property": "Mössbauer parameters", "of": {"nucleus": "197Au"}, "method": {"name": "r²SCAN", "program": "dft", "known_error": "Those of linear gold(I) were 11 to 38% too small, and those of square-planar gold(III) up to 1.9 mm/s off, most of all where the measured one is near zero."}, "notes": ["Spin–orbit coupling is left out, which can move the gradients at and beside Au. In our tests it moved some heavy elements' by next to nothing, and Bi's in Bi₂Se₃ by over half.", "The line was fitted to shifts from −1.47 to +2.45 mm/s, so one outside that range may be further off."], "structure": {"cell": {"a": 9.237, "c": 12.34}, "sites": [["Au", "18f", 0.024, 0.4262, 0.7223], ["Zn", "18f", 0.0603, 0.8361, 0.4165], ["Zn", "18f", 0.075, 0.1836, 0.7882], ["Ga", "3a", 0, 0, 0]], "relaxed_in": "r²SCAN", "starting_structure": "a calculated one from the Alexandria database"}, "values": {"sites": {"Au": {"isomer_shift_mm_per_s": null, "quadrupole_splitting_mm_per_s": 1.21, "Vzz_1e21_V_per_m2": 10.9, "asymmetry": 0.52, "Vzz_axis": "at 87° to its shortest bond (to Zn)"}}}, "ground_state": {"method": "r²SCAN", "program": "dft", "energy_above_hull_meV_per_atom": 47, "magnetic_order": "none"}, "notes_on_the_results": {"notes": ["The parameters are for atoms at rest. Velocities are for the γ ray of 77.3 keV. The splitting has the sign of eQVzz, for the ground level's tabulated quadrupole moment Q of +547 mb (Stone, IAEA, INDC(NDS)-0833, 2021).", "At Au the isomer shift comes out as +2.77 mm/s.", "By Löwdin's projections in the DFT code, Au's d orbitals hold 9.74 electrons, and dxy + dx²−y² − (dxz + dyz)/2 − dz² is −0.03, with z along the axis of Vzz. These counts move charge from anions to cations, so they compare only between sites with like neighbours, and to about 0.03 electron. A positive imbalance makes Vzz more positive, but uneven p orbitals, which aren't counted, often outweigh it.", "The isomer shift is against a source in Pt, from the density at the nucleus by a straight line that is fitted to the measured shifts of 12 sites. It misses those by nearly a fifth of their range, so the shift isn't given as a value."]}, "run_times": {"this_property": ["r²SCAN single point with electric field gradients (19 atoms, 686 k-points): 37 s on 16 vCPUs (Intel Xeon).", "r²SCAN single point with electric field gradients on a coarser k-mesh as a check (19 atoms, 400 k-points): 94 s on 4 vCPUs (Intel Xeon).", "r²SCAN single point (19 atoms, 324 k-points): 20 s on 16 vCPUs (AMD EPYC).", "Together these used 21 vCPU-minutes."]}}